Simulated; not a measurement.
{"formula": "Cu2Br13", "space_group": "P-1", "property": "effective masses", "method": {"name": "r²SCAN+rVV10 without spin–orbit coupling or phonons, as the bare bands' conductivity masses, averaged over each edge's carriers at 300 K", "program": "The DFT code and BoltzTraP2 26.3.1"}, "notes": ["A carrier's mass is the harmonic mean over directions.", "The distance to the next band is the least at one k-point, among the states within 0.1 eV of the edge.", "The moments are held in their order, which a real crystal may have lost at 300 K. Another order, even of nearly the same energy, can halve or double a heavy mass.", "Values are capped at 50 mₑ. A heavier mass is only rough, and the interpolation's noise can make it far too light.", "The remaining notes are on the crystal's structure and ground state.", "r²SCAN+rVV10 can choose the wrong magnetic order, or give one to a crystal that really has none."], "caution": "Some of these results are doubtful; see the notes after them.", "values": {"electron_mass_mₑ": 9.4, "electron_masses_by_direction_mₑ": {"along [101]": 3.3, "at 21° from the normal to the ac plane": "over 50", "at 13° from [11−1]": "over 50"}, "electron_mass_within_layers_mₑ": 6.4, "electron_density_of_states_mass_mₑ": 7.9, "effective_density_of_conduction_states_at_300_K_per_cm3": 5.6e+20, "distance_to_the_next_conduction_band_of_its_spin_eV": 0.94, "hole_mass_mₑ": 4.5, "hole_masses_by_direction_mₑ": {"at 2° from [101]": 1.7, "at 5° from [10−1]": 19, "at 3° from the normal to the ac plane": "over 50"}, "hole_mass_within_layers_mₑ": 3.3, "hole_density_of_states_mass_mₑ": 5.1, "effective_density_of_valence_states_at_300_K_per_cm3": 2.9e+20, "distance_to_the_next_valence_band_of_its_spin_eV": 0.21}, "structure": {"cell": {"a": 8.097, "b": 7.576, "c": 7.872, "alpha": 100.2, "beta": 94.54, "gamma": 103.5}, "sites": [["Cu", "2i", 0.3237, 0.951, 0.3566], ["Br", "1a", 0, 0, 0], ["Br", "2i", 0.113, 0.113, 0.3229], ["Br", "2i", 0.1109, 0.4567, 0.7198], ["Br", "2i", 0.1933, 0.6256, 0.2483], ["Br", "2i", 0.4465, 0.5656, 0.6921], ["Br", "2i", 0.3877, 0.0375, 0.6853], ["Br", "2i", 0.5349, 0.7501, -0.0147]], "relaxed_in": "r²SCAN+rVV10", "starting_structure": "a calculated one from the Alexandria database"}, "ground_state": {"method": "r²SCAN+rVV10", "program": "dft", "energy_above_hull_meV_per_atom": 71, "magnetic_order": "antiferromagnetic", "kind_of_order_is_decided_in_this_method": false}, "notes_on_the_results": {"notes": ["Electrons: 3.29 mₑ along [101], 110 at 21° from the normal to the ac plane and 180 at 13° from [11−1], with a harmonic mean of 9.42. Within the layers the mass runs from 3.29 mₑ along [101] to 110 at 2° from the normal to the ac plane, with a harmonic mean of 6.40, or 6.18 with the heavier counted as 50. Their density-of-states mass, with all bands and valleys, is 7.91 mₑ. At the edge's own wavevector, the next band of its spin lies 1.11 eV higher. Among the states within 0.1 eV of the edge, that vertical distance falls to about 0.94 eV.", "Holes: 1.66 mₑ at 2° from [101], 19.4 at 5° from [10−1] and 150 at 3° from the normal to the ac plane, with a harmonic mean of 4.53. Within the layers the mass runs from 1.66 mₑ along [101] to 140 at 2° from the normal to the ac plane, with a harmonic mean of 3.28, or 3.21 with the heavier counted as 50. Their density-of-states mass, with all bands and valleys, is 5.11 mₑ. At the edge's own wavevector, the next band of its spin lies 0.39 eV lower. Among the states within 0.1 eV of the edge, that vertical distance falls to about 0.21 eV.", "The gap of these bands, 0.13 eV, is well under HSE06's, 0.47, so their edges may be other states than the real ones, or have other shapes.", "The real crystal may be a metal, without these band edges.", "The magnetic cell is twice as large as the crystal's primitive cell. That folds the bands, so the next band can be the same one, brought from another wavevector.", "The remaining notes are on the crystal's structure and ground state.", "The crystal's relaxation moved far from the starting structure.", "The magnetic order is undecided, since the lowest states are too close to rank with confidence.", "In r²SCAN+rVV10, a gap as narrow as this crystal's is often half the real one, or less."], "on_the_method": {"known_error": "We have no test on magnets or on bands as narrow as its electrons' and holes', whose masses depend strongly on the functional, and whose real carriers often hop as small polarons."}}, "run_times": {"this_property": ["r²SCAN+rVV10 single point with band energies, 8 runs (30 atoms, 120 k-points, spin-polarised): from 48 s (bands at 38 k-points) to 5.2 min (bands at 160 k-points) on 16 vCPUs, summing to 16 min.", "BoltzTraP2, band interpolation and Boltzmann transport (30 atoms, 12 bands, 388 irreducible k-points): 6 s on 4 vCPUs (AMD EPYC).", "Together these used 4.3 vCPU-hours."]}}